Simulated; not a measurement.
{"formula": "TaRuAs", "space_group": "F-43m", "property": "Bader charges", "method": {"name": "r²SCAN, with Bader's analysis of the density", "program": "our DFT code", "known_error": "In our tests on over 100 crystals, our DFT code's and VASP's mean charges of an element differed by 0.01 e in the median, and by about 0.3 e at most, in perchlorates, where our DFT code's match a calculation with all the electrons."}, "notes": ["A Bader charge is not an oxidation state: in a salt it's usually smaller, and in an alloy it also counts how the atoms share the space.", "Our own script averages the atoms' charges, and gives any maximum of the density on a bond between two like atoms of a non-metal or metalloid to those atoms.", "The values leave out spin–orbit coupling."], "structure": {"cell": {"a": 5.934}, "sites": [["Ta", "4a", 0, 0, 0], ["Ru", "4c", 0.25, 0.25, 0.25], ["As", "4b", 0.5, 0.5, 0.5]], "relaxed_in": "r²SCAN", "starting_structure": "a calculated one from the Alexandria database"}, "values": {"mean_charges_e": {"Ta": 1.44, "Ru": -0.89, "As": -0.55}, "mean_basin_volumes_Å3": {"Ta": 14.8, "Ru": 18.2, "As": 19.2}}, "ground_state": {"method": "r²SCAN", "program": "our DFT code", "energy_above_hull_meV_per_atom": 0, "magnetic_order": "none"}, "notes_on_the_results": {"notes": ["The remaining notes are on the crystal's structure and ground state.", "At its size, the gap in r²SCAN is typically 20 to 40% too narrow, by our tests, and can be under half the real one."]}, "run_times": {"this_property": ["Our DFT code, r²SCAN single point with Bader charges (3 atoms, 9×9×9 k-mesh): 8 s on 4 vCPUs (AMD EPYC)."]}}